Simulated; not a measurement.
{"formula": "CaIn3Sn", "space_group": "Cmcm", "property": "Mössbauer parameters", "of": {"nucleus": "119Sn"}, "method": {"name": "r²SCAN", "program": "dft", "known_error": "In our tests its isomer shifts missed 27 measured ones by 0.12 mm/s on average, and its splittings were typically a quarter off, and too large for tin(II)."}, "notes": ["The parameters are for atoms at rest. Velocities are for the γ ray of 23.87 keV. The splitting has the sign of eQVzz, for the excited level's tabulated quadrupole moment Q of −132 mb (Stone, IAEA, INDC(NDS)-0833, 2021).", "The isomer shift is against CaSnO₃ or SnO₂, from the density at the nucleus by a straight line that is fitted to the measured shifts of 27 sites. How well it ranks similar crystals hasn't been tested.", "Spin–orbit coupling is left out, which can move the gradients at and beside In and Sn. In our tests it moved some heavy elements' by next to nothing, and Bi's in Bi₂Se₃ by over half.", "The remaining notes are on the crystal's structure and ground state.", "r²SCAN puts grey tin, the reference for Sn, about 0.1 eV per atom too far below white tin, the metal (against the real difference in Mehl et al., arXiv:2010.07168). So a metal's formation energy can be about 0.1 eV too high for each Sn atom, as our fit to measured intermetallics also finds, with a wide scatter. That changes its energy above the hull only where elemental Sn is a competing phase."], "values": {"sites": {"Sn": {"isomer_shift_mm_per_s": 2.23, "quadrupole_splitting_mm_per_s": 0.59, "Vzz_1e21_V_per_m2": -7.07, "asymmetry": 0.05, "Vzz_axis": "along b (towards a neighbouring In)"}}}, "structure": {"cell": {"a": 4.757, "b": 16.581, "c": 6.89}, "sites": [["Ca", "4c", 0, 0.214, 0.25], ["In", "4c", 0, 0.0167, 0.25], ["In", "8f", 0, 0.4038, 0.5127], ["Sn", "4c", 0, 0.8425, 0.25]], "relaxed_in": "r²SCAN", "starting_structure": "a calculated one from the Alexandria database"}, "ground_state": {"method": "r²SCAN", "program": "dft", "energy_above_hull_meV_per_atom": 52, "magnetic_order": "none"}, "notes_on_the_results": {"notes": ["By Löwdin's projections, Sn's valence shell holds 1.41 s and 2.83 p electrons, of which the p orbital along the axis of Vzz holds 1.00 electrons, and the two across it 0.92 each on average. These counts move charge from anions to cations, so they compare only between sites with like neighbours, and to about 0.03 electron. In our tests an imbalance of under 0.2 electron followed the gradient poorly. In a few test crystals an s electron was worth about +3.6 mm/s of shift, and a p electron −0.4.", "The remaining notes are on the crystal's structure and ground state.", "The crystal's relaxation began in space group Cmc2_1 with 10 atoms in the primitive cell, and ended within 0.03 Å of the higher symmetry of space group Cmcm."]}, "run_times": {"this_property": ["r²SCAN single point with electric field gradients, 2 runs (10 atoms): 22 s (756 k-points) and 43 s (1,512 k-points) on 16 vCPUs (AMD EPYC).", "r²SCAN single point (10 atoms, 320 k-points): 67 s on 4 vCPUs (AMD EPYC).", "Together these used 22 vCPU-minutes."]}}